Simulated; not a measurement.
{"title": "On GaF₃(01-12) with one added GaF₃ unit, Hhfac hands one hfac to one Ga atom, and leaves with one of the surface's halogen atoms", "sort": "barrier of a ligand exchange", "process": "A model of a step in thermal atomic layer etching. Materials and reagents are varied systematically, so this pair needn't be a known or workable etch.", "equation": "F* + Hhfac → hfac* + HF", "notation": "A star marks what is bound to the surface. Each gas is the one written molecule, though some would condense or form dimers, as those of Al and Ga do strongly. hfac is hexafluoroacetylacetonate.", "surface": "GaF₃(01-12) with one added GaF₃ unit. The reacting atom is the added Ga. It starts with 6 F as neighbours, of which 1 F is terminal. Only paths that hand the ligand to that atom were searched.", "series": [{"series": "On fluorides and fluorinated surfaces, Hhfac hands one hfac to a metal atom, and leaves with one of the surface's halogen atoms", "what_changes": "the surface", "here": "GaF₃(01-12) with one added GaF₃ unit"}, {"series": "On surfaces of GaF₃, Hhfac hands one hfac to a metal atom, and leaves with one of the surface's halogen atoms", "what_changes": "the face or the site", "here": "GaF₃(01-12) with one added GaF₃ unit"}, {"series": "On GaF₃(01-12) with one added GaF₃ unit, HL hands one L to one Ga atom, and leaves with one of the surface's halogen atoms", "what_changes": "the ligand L", "here": "hfac"}], "method": {"slab": "The slab was cut from the crystal, at r²SCAN+rVV10's lattice, as a stoichiometric and nonpolar one whose ending the learned potential PET-MAD chose. Both its sides were relaxed in r²SCAN+rVV10 before its lowest atoms were held. One formula unit was then put on top, in the lowest place that the potential found, as a model of a rough surface. For this record DFT relaxed all but the 56 held atoms of the slab's 196 (Ga₄₉F₁₄₇), in a periodic cell of 14.21 by 14.21 Å at 86° (2.01 nm²) that is 30 Å high.", "dft": "Plane-wave PAW DFT in our DFT code, with a cutoff of 570 eV (around which the plane waves fade out), the Γ point alone, Gaussian smearing of 0.02 eV and a dipole correction. Each gas is one molecule in a box, at the same cutoff. Structures were converged on r²SCAN+rVV10's own forces, to 0.03 eV/Å unless a doubt says otherwise, by our optimiser, in which a learned potential only chooses the next point. Each energy is then a single point with a search for lower electronic states, magnetic ones included. The values in HSE06-D3(BJ), rev-vdW-DF2, RPBE and ωB97M-V are such single points on r²SCAN+rVV10's structures, and not those methods' own minima or saddles. RPBE has no dispersion term, so can put a state that dispersion binds, as it does a large adsorbed molecule, far too high. VASP 6.6.1 repeated r²SCAN+rVV10's single points, with its own PAW datasets and a cutoff of 600 eV.", "search": "Paths were searched with the potential PET-MAD (PET-MAD-S 1.6, learned from r²SCAN without spin), with D3(BJ) added. From 30 choices of reacting atoms it relaxed 288 poses with the bonds half made, tried to climb from 47 of them to saddles, and drove the bonds from 20 other starts, and found 21 paths, repeats included. The choices were of these sorts: H goes to a terminal F of the same Ga atom; H goes to a bridging F of the same Ga atom; H goes to a bridging F that isn't bonded to that Ga atom; H goes to a terminal F that isn't bonded to that Ga atom. 2 of the lowest paths were then tried in DFT. The record gives one that runs downhill from the gas if there is one, and otherwise the lowest, preferring those without side reactions. Each saddle has a negative curvature in DFT, and was followed down on both sides. A lower path, or another reaction altogether, may exist. Any barrier between the gas and the path's start wasn't searched for in DFT. Where a path's products lie above its saddle, it was ranked mostly by their energy in the potential. The potential also searched for deeper bound states, from about 30 starts in which the ligand had already passed. In r²SCAN+rVV10, none had a rise to the products over 0.1 eV above the path's largest. DFT relaxed the adsorbed complex from a given start, which came from this gas on another form of this face.", "zero_point_terms": "They are harmonic, from the vibrations of 12 atoms at and around the reacting bonds, with all the others held. None is given for a value whose free molecule isn't wholly among those atoms.", "warnings": "The optimiser's points go through the program's interface for dynamics, which can warn of a trajectory's energy whenever the search jumps to an unrelated structure. A real change of electronic state at a given structure shows against its single point, and is then listed as a doubt."}, "known_errors": ["This sort missed our check against the temperatures at which chlorosilanes begin to exchange Cl for F on fluoride powders, which tests only an order. Over 14 cases, the path's highest point over the free reagent in r²SCAN+rVV10 put 16 of 22 like pairs (73%) in the measured order, where the mark was 75% and chance gives 50%. No other reagent or sort of surface was tested. Si(CH₃)₄, which doesn't react, lay above SiCl₄ on 5 of the 5 fluorides that have both values, where the mark was 5 of 6. No single step's measured barrier was found.", "A search with twice the effort and another seed led DFT to a highest saddle or a product over 0.1 eV lower in 8 of 28 repeated cases (by up to 1.19 eV), and to another sort of outcome in 3. On bare oxides alone, it found a lower one in 4 of 7. A finer k-mesh changed 14 cases' energies by 0.003 eV on average (0.4% of their mean size), and by at most 0.01.", "Molecules and crystals passed our check of the changes between like cases, against measured or tabulated enthalpies, which include the vibrations that these energies lack. r²SCAN+rVV10's mean errors, with their shares of the enthalpies' mean size, were 0.17 eV (5%) for 19 sublimations of halides, 0.10 eV (9%) for 13 gaseous dimers and adducts, 0.31 eV (33%) for 9 gas reactions that each exchange two to four F for Cl (half of it from InF₃ alone) and 0.33 eV (35%) for 4 reactions that form gaseous acetylacetonates. In the first two groups its values mostly lie above the enthalpies. On r²SCAN+rVV10's structures the four shares were 4, 8, 50 and 52% in HSE06-D3(BJ); 11, 10, 39 and 46% in rev-vdW-DF2; 43, 42, 41 and 53% in RPBE; 4, 5, 35 and 24% in ωB97M-V.", "Energies are electronic ones, extrapolated to no smearing, with no zero-point, thermal or entropy terms and no spin–orbit coupling. They hold for this slab and coverage, and the slab's size wasn't varied for this case."], "doubts": ["Some of these results are doubtful; see the notes after them."], "reacting_bonds": {"site_and_mechanism": "H goes to a terminal F of the same Ga atom", "bonds_to_form": ["O198–Ga193", "H197–F195"], "bonds_to_break": ["H197–O210"], "bonds_free_to_break_or_stay": ["F195–Ga193"]}, "outcome": "Two saddles were found on the path.", "values": [{"quantity": "barrier", "definition": "The energy of saddle 2 less that of the adsorbed complex. It's the path's largest rise from a minimum to a later saddle. The path itself starts 0.86 eV above the latter, and no barrier between those two was calculated.", "eV": {"r²SCAN+rVV10": 1.48, "HSE06-D3(BJ)": 1.26, "rev-vdW-DF2": 1.16, "RPBE": 0.62, "ωB97M-V": 1.38, "r²SCAN+rVV10 in VASP": 1.48}, "agreement": "The slab's 4 methods with dispersion span 0.32 eV, or 22% of r²SCAN+rVV10's value.", "zero_point_term_to_add_eV": {"r²SCAN+rVV10": -0.07}}, {"quantity": "saddle's energy from the gas", "definition": "The energy of saddle 2 less that of the reactants apart. It's negative where the saddle lies below the gas's level.", "eV": {"r²SCAN+rVV10": -0.27, "HSE06-D3(BJ)": -0.1, "rev-vdW-DF2": -0.14, "RPBE": 0.66, "ωB97M-V": -0.25, "r²SCAN+rVV10 in VASP": -0.27}, "agreement": "The slab's 4 methods with dispersion agree on the sign, and span 0.17 eV, or 63% of r²SCAN+rVV10's value. RPBE, without dispersion, has the opposite sign to r²SCAN+rVV10."}, {"quantity": "reverse barrier", "definition": "The energy of saddle 2 less that of the path's end. It's the largest such rise on the way back from the path's end.", "eV": {"r²SCAN+rVV10": 0.6, "HSE06-D3(BJ)": 0.66, "rev-vdW-DF2": 0.61, "RPBE": 0.73, "ωB97M-V": 0.6, "r²SCAN+rVV10 in VASP": 0.61}, "agreement": "The slab's 4 methods with dispersion span 0.06 eV, or 10% of r²SCAN+rVV10's value.", "zero_point_term_to_add_eV": {"r²SCAN+rVV10": -0.03}}, {"quantity": "largest rise", "definition": "Each method's own largest rise from one state to a later one, between the reactants and the products, among the states that it calculated. In r²SCAN+rVV10 it's from the adsorbed complex to saddle 2.", "eV": {"r²SCAN+rVV10": 1.48, "HSE06-D3(BJ)": 1.26, "rev-vdW-DF2": 1.16, "RPBE": 0.66, "ωB97M-V": 1.38, "r²SCAN+rVV10 in VASP": 1.48}, "agreement": "The slab's 4 methods with dispersion span 0.32 eV, or 22% of r²SCAN+rVV10's value.", "zero_point_term_to_add_eV": {"r²SCAN+rVV10": -0.07}}, {"quantity": "adsorption energy", "definition": "The energy of the adsorbed complex less that of the reactants apart. It's negative where the gas binds, before it reacts. Only places near the reacting sites were searched.", "eV": {"r²SCAN+rVV10": -1.75, "HSE06-D3(BJ)": -1.36, "rev-vdW-DF2": -1.3, "RPBE": 0.04, "ωB97M-V": -1.63, "r²SCAN+rVV10 in VASP": -1.75}, "agreement": "The slab's 4 methods with dispersion agree on the sign, and span 0.45 eV, or 26% of r²SCAN+rVV10's value. RPBE, without dispersion, has the opposite sign to r²SCAN+rVV10."}, {"quantity": "reaction energy", "definition": "The energy of the products apart less that of the reactants apart. It's negative where the step releases energy. The surface after was relaxed from this path's end, and may not be in its lowest form.", "eV": {"r²SCAN+rVV10": -0.36, "HSE06-D3(BJ)": -0.3, "rev-vdW-DF2": -0.35, "RPBE": 0.24, "ωB97M-V": -0.4, "r²SCAN+rVV10 in VASP": -0.36}, "agreement": "The slab's 4 methods with dispersion agree on the sign, and span 0.10 eV, or 28% of r²SCAN+rVV10's value. RPBE, without dispersion, has the opposite sign to r²SCAN+rVV10."}, {"quantity": "reaction energy before anything leaves", "definition": "The energy of the path's end less that of the reactants apart.", "eV": {"r²SCAN+rVV10": -0.87, "HSE06-D3(BJ)": -0.76, "rev-vdW-DF2": -0.75, "RPBE": -0.07, "ωB97M-V": -0.85, "r²SCAN+rVV10 in VASP": -0.88}, "agreement": "The slab's 4 methods with dispersion agree on the sign, and span 0.12 eV, or 14% of r²SCAN+rVV10's value. RPBE, without dispersion, has the same sign as r²SCAN+rVV10."}, {"quantity": "desorption energy of what leaves", "definition": "The energy of the products apart less that of the path's end. It includes the surface's relaxation afterwards, and no barrier to it was searched for.", "eV": {"r²SCAN+rVV10": 0.51, "HSE06-D3(BJ)": 0.45, "rev-vdW-DF2": 0.4, "RPBE": 0.31, "ωB97M-V": 0.45, "r²SCAN+rVV10 in VASP": 0.52}, "agreement": "The slab's 4 methods with dispersion agree on the sign, and span 0.11 eV, or 22% of r²SCAN+rVV10's value. RPBE, without dispersion, has the same sign as r²SCAN+rVV10.", "zero_point_term_to_add_eV": {"r²SCAN+rVV10": -0.09}}, {"quantity": "reaction energy once the surface has settled", "definition": "The same equation's energy, with the surface after in the lowest form that a separate search found for the ligand on that atom. It was relaxed by DFT, at a cutoff of 570 eV throughout, and no path to it was calculated. This record's doubts don't cover that form. In that form the metal atom has moved by 1.8 Å, and the value includes that.", "eV": {"r²SCAN+rVV10": -0.55, "rev-vdW-DF2": -0.48, "RPBE": 0.12, "HSE06-D3(BJ)": -0.49, "ωB97M-V": -0.58}, "agreement": "The slab's 4 methods with dispersion agree on the sign, and span 0.10 eV, or 18% of r²SCAN+rVV10's value. RPBE, without dispersion, has the opposite sign to r²SCAN+rVV10."}], "rate_constants": {"about": "log₁₀ of rates in s⁻¹ over one saddle at one site, by harmonic transition-state theory. Each takes its method's energies, and r²SCAN+rVV10's quantum vibrations of the atoms that the zero-point terms cover, with those under 50 cm⁻¹ raised to that. The spread is that of the methods with dispersion. It isn't the whole error, since tunnelling, other paths, anharmonic motion and the other atoms' entropy are left out. None is given where a barrier is too low for the theory, or from a molecule that the method binds by under 3kT. They haven't been checked against measurements, and aren't rates of growth or etching.", "tables": [{"of": "From the adsorbed complex over saddle 2. The molecule can desorb instead, so this doesn't rank gases by how readily they react.", "rates": [{"celsius": 150, "log10_per_second": {"r²SCAN+rVV10": -3.2, "HSE06-D3(BJ)": -0.6, "rev-vdW-DF2": 0.6, "RPBE": null, "ωB97M-V": -2.0}, "spread_in_decades": 3.8}, {"celsius": 250, "log10_per_second": {"r²SCAN+rVV10": 0.1, "HSE06-D3(BJ)": 2.2, "rev-vdW-DF2": 3.2, "RPBE": null, "ωB97M-V": 1.1}, "spread_in_decades": 3.1}, {"celsius": 350, "log10_per_second": {"r²SCAN+rVV10": 2.4, "HSE06-D3(BJ)": 4.1, "rev-vdW-DF2": 5.0, "RPBE": null, "ωB97M-V": 3.2}, "spread_in_decades": 2.6}]}, {"of": "Backwards from the path's end over saddle 2. The molecule can desorb instead, so this doesn't rank gases by how readily they react.", "rates": [{"celsius": 150, "log10_per_second": {"r²SCAN+rVV10": 6.3, "HSE06-D3(BJ)": 5.6, "rev-vdW-DF2": 6.2, "RPBE": 4.8, "ωB97M-V": 6.3}, "spread_in_decades": 0.7}, {"celsius": 250, "log10_per_second": {"r²SCAN+rVV10": 7.7, "HSE06-D3(BJ)": 7.1, "rev-vdW-DF2": 7.6, "RPBE": 6.5, "ωB97M-V": 7.6}, "spread_in_decades": 0.6}, {"celsius": 350, "log10_per_second": {"r²SCAN+rVV10": 8.6, "HSE06-D3(BJ)": 8.1, "rev-vdW-DF2": 8.5, "RPBE": 7.6, "ωB97M-V": 8.6}, "spread_in_decades": 0.5}]}]}, "notes": ["The potential also found a route to the products apart with no saddle, whose top it puts at -0.4 eV, so the gas may be able to leave without crossing this one."], "states": {"about": "All of these are r²SCAN+rVV10's, unless a key names another method. An atom's number is its place in the cell, and a bonded neighbour is any atom within about 1.3 times the sum of the covalent radii, which at a saddle can be a mere contact. Energies count from the surface before the step, with any arriving gas far away. An imaginary wavenumber is from DFT's curvature along a direction that the optimiser's model gave, so its size is a lower limit. Stiff vibrations are the harmonic ones above 1300 cm⁻¹, of the atoms around the reacting bonds alone. A slab's gap and edges are those of the whole thin slab at its k-points, surface states and underside included, so they aren't the material's own. Where a molecule has no bound empty level, its LUMO is a state of its box. The dipole is the whole cell's, and is positive where its positive end is on top.", "in_order": [{"state": "the surface before the step", "is": "a minimum", "lengths_Å": {"F195–Ga193": 1.72}, "bonded_neighbours_Å": {"Ga193": "F195 1.72, F194 1.91, F196 1.93, F177 1.97, F184 1.98, F172 2.29", "F195": "Ga193 1.72"}, "bader_charges_e": {"Ga193": 2.18, "F195": -0.7}, "gap_eV": {"r²SCAN+rVV10": 4.47, "HSE06-D3(BJ)": 6.02}, "band_edges_from_the_vacuum_eV": {"r²SCAN+rVV10": {"highest_filled": -10.18, "lowest_empty": -5.71}, "HSE06-D3(BJ)": {"highest_filled": -11.37, "lowest_empty": -5.35}}, "dipole_e_Å": 0.08}, {"state": "the arriving gas", "is": "a molecule of C₅H₂O₂F₆", "lengths_Å": {"H197–O210": 1.01}, "stiff_vibrations_per_cm": [1388, 1543, 1665, 2895], "bonded_neighbours_Å": {"H197": "O210 1.01", "O198": "C199 1.23", "O210": "H197 1.01, C205 1.31"}, "bader_charges_e": {"H197": 0.65, "O198": -1.15, "O210": -1.16}, "homo_lumo_gap_eV": {"r²SCAN+rVV10": 3.76, "HSE06-D3(BJ)": 4.67}}, {"state": "the adsorbed complex", "is": "a minimum off the path, the lowest that was found with the gas whole, which may lie at another site", "energy_eV": -1.75, "lengths_Å": {"H197–O210": 1.01, "O198–Ga17": 1.95, "H197–F179": 1.53}, "stiff_vibrations_per_cm": [1418, 1489, 1618, 2956], "bonded_neighbours_Å": {"Ga17": "F151 1.88, F104 1.88, F105 1.88, F136 1.90, F106 1.93, O198 1.95", "F179": "Ga30 1.79", "H197": "O210 1.01", "O198": "C199 1.26, Ga17 1.95", "O210": "H197 1.01, C205 1.29"}, "bader_charges_e": {"Ga17": 2.24, "F179": -0.74, "H197": 0.68, "O198": -1.22, "O210": -1.18, "sum over the atoms from the gas": 0.08}, "gap_eV": {"r²SCAN+rVV10": 3.17, "HSE06-D3(BJ)": 4.08}, "dipole_e_Å": 0.81, "other_bonds_since_the_reactants": "Ga17–O198 formed"}, {"state": "the path's start", "is": "a minimum", "energy_eV": -0.89, "lengths_Å": {"O198–Ga193": 1.99, "H197–F195": 1.49, "H197–O210": 1.01, "F195–Ga193": 1.78}, "other_bonds_since_the_reactants": "Ga17–F209 formed, and Ga44–F196, F172–Ga193 and F177–Ga193 parted"}, {"state": "saddle 1", "is": "a saddle", "energy_eV": -0.56, "lengths_Å": {"O198–Ga193": 1.89, "H197–F195": 1.43, "H197–O210": 1.03, "F195–Ga193": 1.8}, "angles_deg": {"F195–Ga193–O198": 92, "O210–H197–F195": 172, "Ga193–F195–H197": 104}, "imaginary_wavenumber_per_cm": 45, "stiff_vibrations_per_cm": [1379, 1503, 1624, 2609], "bonded_neighbours_Å": {"Ga193": "F196 1.71, F195 1.80, F194 1.83, O198 1.89", "F195": "Ga193 1.80", "H197": "O210 1.03", "O198": "C199 1.26, Ga193 1.89", "O210": "H197 1.03, C205 1.28"}, "bader_charges_e": {"Ga193": 2.16, "F195": -0.73, "H197": 0.69, "O198": -1.22, "O210": -1.17}, "gap_eV": {"r²SCAN+rVV10": 3.3, "HSE06-D3(BJ)": 4.15}, "dipole_e_Å": 0.88, "other_bonds_since_the_reactants": "Ga17–F209 formed, and Ga44–F196, F172–Ga193, F177–Ga193 and F184–Ga193 parted"}, {"state": "intermediate 1", "is": "a minimum", "energy_eV": -0.7, "lengths_Å": {"O198–Ga193": 1.89, "H197–F195": 1.33, "H197–O210": 1.06, "F195–Ga193": 1.84}, "other_bonds_since_the_reactants": "Ga17–F209 formed, and Ga44–F196, F172–Ga193 and F184–Ga193 parted"}, {"state": "saddle 2", "is": "a saddle", "energy_eV": -0.27, "lengths_Å": {"O198–Ga193": 1.84, "H197–F195": 0.95, "H197–O210": 1.69, "F195–Ga193": 2.09}, "angles_deg": {"F195–Ga193–O198": 99, "O210–H197–F195": 132, "Ga193–F195–H197": 96}, "imaginary_wavenumber_per_cm": 92, "stiff_vibrations_per_cm": [1451, 1634, 3456], "bonded_neighbours_Å": {"Ga193": "F196 1.73, F194 1.86, F177 2.00, F195 2.09, O198 1.84", "F195": "H197 0.95, Ga193 2.09", "H197": "F195 0.95", "O198": "C199 1.28, Ga193 1.84", "O210": "C205 1.25"}, "bader_charges_e": {"Ga193": 2.15, "F195": -0.73, "H197": 0.75, "O198": -1.21, "O210": -1.22}, "gap_eV": {"r²SCAN+rVV10": 2.91, "HSE06-D3(BJ)": 3.8}, "dipole_e_Å": 0.71, "other_bonds_since_the_reactants": "Ga17–F209 formed, and Ga44–F196, F172–Ga193 and F184–Ga193 parted"}, {"state": "the path's end", "is": "a minimum", "energy_eV": -0.87, "lengths_Å": {"O198–Ga193": 1.9, "H197–F195": 0.98, "H197–O210": 3.19, "F195–Ga193": 2.12}, "stiff_vibrations_per_cm": [1445, 1617, 3033], "bonded_neighbours_Å": {"Ga193": "F196 1.75, F194 1.93, F177 2.06, F195 2.12, O198 1.90, O210 1.95", "F195": "H197 0.98, Ga193 2.12", "H197": "F195 0.98", "O198": "C199 1.27, Ga193 1.90", "O210": "C205 1.26, Ga193 1.95"}, "bader_charges_e": {"Ga193": 2.15, "F195": -0.76, "H197": 0.77, "O198": -1.2, "O210": -1.2}, "gap_eV": {"r²SCAN+rVV10": 2.75, "HSE06-D3(BJ)": 3.64}, "dipole_e_Å": 0.52, "other_bonds_since_the_reactants": "Ga193–O210 formed, and Ga44–F196, F172–Ga193 and F184–Ga193 parted"}, {"state": "the surface after the step", "is": "a minimum", "lengths_Å": {"O198–Ga193": 1.9}, "stiff_vibrations_per_cm": [1431, 1608], "bonded_neighbours_Å": {"Ga193": "F196 1.73, F194 1.89, F177 1.98, O198 1.90, O210 1.94", "O198": "C199 1.28, Ga193 1.90", "O210": "C205 1.26, Ga193 1.94"}, "bader_charges_e": {"Ga193": 2.13, "O198": -1.2, "O210": -1.2}, "gap_eV": {"r²SCAN+rVV10": 2.85, "HSE06-D3(BJ)": 3.75}, "band_edges_from_the_vacuum_eV": {"r²SCAN+rVV10": {"highest_filled": -8.16, "lowest_empty": -5.31}, "HSE06-D3(BJ)": {"highest_filled": -8.69, "lowest_empty": -4.95}}, "dipole_e_Å": 0.52, "other_bonds_since_the_reactants": "Ga193–O210 formed, and Ga44–F196, F172–Ga193 and F184–Ga193 parted"}, {"state": "the leaving gas", "is": "a molecule of HF", "lengths_Å": {"H197–F195": 0.92}, "stiff_vibrations_per_cm": [4093], "bonded_neighbours_Å": {"F195": "H197 0.92", "H197": "F195 0.92"}, "bader_charges_e": {"F195": -0.72, "H197": 0.72}, "homo_lumo_gap_eV": {"r²SCAN+rVV10": 9.74, "HSE06-D3(BJ)": 10.74}}]}, "structures": {"about": "Positions in Å of the reacting groups and the atoms that hold them, with the vacuum along +z. The minima and saddles are r²SCAN+rVV10's. The slab is periodic in its plane, so two bonded atoms may be printed a cell apart.", "the path's start": "Ga17 -5.41 14.84 14.76; F177 -2.67 8.36 16.68; F184 1.04 11.75 16.72; Ga193 -0.30 11.07 18.05; F194 -1.46 10.96 16.58; F195 -0.23 12.69 18.79; F196 0.60 9.64 18.39; H197 -1.61 13.22 18.94; O198 -1.92 10.65 19.12; C199 -3.15 10.75 18.96; C200 -3.98 9.49 19.30; F201 -4.68 9.72 20.43; F202 -4.87 9.23 18.32; F203 -3.22 8.43 19.49; C204 -3.93 11.87 18.59; C205 -3.55 13.19 18.57; C206 -4.62 14.22 18.16; F207 -5.84 13.89 18.52; F208 -4.35 15.44 18.55; F209 -4.63 14.25 16.74; O210 -2.45 13.78 18.85; H211 -4.97 11.68 18.36", "saddle 1": "Ga17 -5.42 14.86 14.74; F177 -2.36 8.43 16.75; F184 1.01 11.63 16.74; Ga193 -0.98 10.08 18.05; F194 -1.63 11.01 16.61; F195 -0.59 11.51 19.07; F196 0.17 8.81 17.98; H197 -1.71 12.38 18.87; O198 -2.60 9.78 18.98; C199 -3.78 10.22 18.92; C200 -4.84 9.10 19.08; F201 -5.95 9.55 19.67; F202 -5.18 8.67 17.85; F203 -4.37 8.08 19.77; C204 -4.29 11.50 18.69; C205 -3.65 12.72 18.55; C206 -4.55 13.95 18.22; F207 -5.80 13.78 18.60; F208 -4.07 15.05 18.75; F209 -4.55 14.12 16.85; O210 -2.43 13.08 18.65; H211 -5.36 11.55 18.61", "saddle 2": "Ga17 -5.40 14.82 14.77; F177 -2.76 8.51 16.65; F184 1.15 11.98 16.65; Ga193 -2.08 9.84 17.98; F194 -1.43 10.77 16.51; F195 -1.21 11.36 19.12; F196 -0.78 8.80 18.45; H197 -1.74 12.07 18.76; O198 -3.57 9.53 19.01; C199 -4.63 10.15 19.39; C200 -5.56 9.19 20.16; F201 -6.63 9.82 20.66; F202 -5.99 8.23 19.32; F203 -4.90 8.61 21.16; C204 -5.04 11.44 19.18; C205 -4.29 12.32 18.38; C206 -4.83 13.75 18.14; F207 -6.11 13.91 18.40; F208 -4.13 14.62 18.87; F209 -4.63 14.12 16.82; O210 -3.18 12.07 17.87; H211 -6.00 11.75 19.55", "the path's end": "Ga17 -5.45 14.85 14.72; F177 -2.75 8.54 16.64; F184 1.14 11.84 16.74; Ga193 -1.77 9.81 17.94; F194 -1.24 10.67 16.30; F195 -0.36 11.25 18.62; F196 -0.43 8.69 17.94; H197 0.25 11.45 17.89; O198 -2.76 9.12 19.41; C199 -3.81 9.61 19.95; C200 -4.39 8.70 21.03; F201 -5.43 9.27 21.66; F202 -4.82 7.56 20.47; F203 -3.46 8.40 21.94; C204 -4.42 10.82 19.67; C205 -3.90 11.66 18.68; C206 -4.40 13.11 18.58; F207 -5.65 13.25 19.00; F208 -3.61 13.86 19.36; F209 -4.31 13.59 17.33; O210 -2.94 11.38 17.91; H211 -5.28 11.13 20.24"}, "notes_on_the_results": {"doubts": ["The path's start lies 0.86 eV above the adsorbed complex. No path up to it was converged, so a higher saddle may lie there.", "By the surface after the step, Ga193 has lost 2 further bonds and risen 0.7 Å. So this path also pulls that atom from its site, and says little about the step at a more open one.", "At the path's start Ga193 has already lost F177 and F172. That opening's saddle wasn't sought, and may be the higher one.", "In the adsorbed complex, from which the barrier counts, the gas is bonded to Ga17 and not to the reacting site. It binds there by 1.75 eV in r²SCAN+rVV10, so much of that value may be its release, and not the reaction's own barrier."]}, "run_times": ["search for a molecule's low forms with the learned potential OrbMol-v2, 2 runs (2 to 15 atoms): 16 to 82 s each on 8 vCPUs (AMD EPYC).", "search for the step's paths with the learned potential PET-MAD and D3(BJ) (211 atoms): 8,633 s on 16 vCPUs (Intel Xeon).", "r²SCAN+rVV10 relaxation in our DFT code, with the learned potential PET-MAD choosing the steps, 15 runs (196 to 211 atoms): 123 to 1,130 s each on 16 vCPUs (AMD EPYC, AMD EPYC 9755, Intel Xeon, Intel Xeon 6975P-C).", "r²SCAN+rVV10 single point in our DFT code, with a search for lower electronic states, 20 runs (196 to 211 atoms): 149 to 623 s each on 16 vCPUs (AMD EPYC, Intel Xeon, Intel Xeon 6975P-C, Intel Xeon Platinum 8259CL).", "r²SCAN+rVV10 relaxation of a molecule in our DFT code, with the learned potential PET-MAD choosing the steps, 3 runs (2 to 15 atoms): 15 to 44 s each on 8 vCPUs (AMD EPYC).", "r²SCAN+rVV10 single point of a molecule in our DFT code, with a search for lower electronic states, 4 runs (2 to 15 atoms): 14 to 51 s each on 8 vCPUs (AMD EPYC, Intel Xeon).", "r²SCAN+rVV10 search for saddles and their ends in our DFT code, with the learned potential PET-MAD choosing the steps (211 atoms): 4,912 s on 16 vCPUs (AMD EPYC).", "rev-vdW-DF2 single point of a molecule in our DFT code, with a search for lower electronic states, 3 runs (2 to 15 atoms): 14 to 22 s each on 8 vCPUs (AMD EPYC).", "RPBE single point of a molecule in our DFT code, with a search for lower electronic states, 3 runs (2 to 15 atoms): 8 to 12 s each on 8 vCPUs (AMD EPYC).", "HSE06-D3(BJ) single point of a molecule in our DFT code, with a search for lower electronic states, 2 runs (15 atoms): 17 to 19 s each on one H200.", "ωB97M-V single point of a molecule in our DFT code, with a search for lower electronic states, 2 runs (15 atoms): 18 to 22 s each on one H200.", "HSE06-D3(BJ) single point of a molecule in our DFT code, with a search for lower electronic states, 2 runs (2 atoms): 13 to 19 s each on 8 vCPUs (AMD EPYC).", "ωB97M-V single point of a molecule in our DFT code, with a search for lower electronic states, 2 runs (2 atoms): 36 to 66 s each on 8 vCPUs (AMD EPYC).", "rev-vdW-DF2 single point in our DFT code, with a search for lower electronic states, 5 runs (196 to 211 atoms): 99 to 277 s each on 16 vCPUs (AMD EPYC, Intel Xeon Platinum 8488C).", "RPBE single point in our DFT code, with a search for lower electronic states, 5 runs (196 to 211 atoms): 89 to 173 s each on 16 vCPUs (AMD EPYC, Intel Xeon, Intel Xeon 6975P-C).", "HSE06-D3(BJ) single point in our DFT code, with a search for lower electronic states, 3 runs (196 to 211 atoms): 23 to 35 s each on one H100.", "ωB97M-V single point in our DFT code, with a search for lower electronic states, 3 runs (196 to 211 atoms): 61 to 78 s each on one H100.", "rev-vdW-DF2 single points on 5 structures in our DFT code, with a search for lower electronic states (211 atoms): 867 s on 16 vCPUs (Intel Xeon).", "RPBE single points on 5 structures in our DFT code, with a search for lower electronic states (211 atoms): 1,152 s on 16 vCPUs (Intel Xeon).", "HSE06-D3(BJ) single points on 5 structures in our DFT code, with a search for lower electronic states (211 atoms): 128 s on one H100.", "ωB97M-V single points on 5 structures in our DFT code, with a search for lower electronic states (211 atoms): 419 s on one H100.", "r²SCAN+rVV10 force constants by finite differences in our DFT code, 7 runs (196 to 211 atoms): 1,218 to 3,509 s each on 16 vCPUs (Intel Xeon, Intel Xeon 6975P-C).", "r²SCAN+rVV10 force constants by finite differences in our DFT code, 2 runs (2 to 15 atoms): 41 to 146 s each on 8 vCPUs (AMD EPYC).", "search for bound states with the learned potential PET-MAD and D3(BJ), 2 runs (211 atoms): 720 to 738 s each on 16 vCPUs (AMD EPYC).", "HSE06-D3(BJ) single point in our DFT code, with a search for lower electronic states (196 atoms): 747 s on 16 vCPUs (Intel Xeon).", "a run of our DFT code that needed more memory (196 atoms): 851 s on 16 vCPUs (AMD EPYC).", "ωB97M-V single point in our DFT code, with a search for lower electronic states, 2 runs (196 to 209 atoms): 1,040 to 2,605 s each on 32 vCPUs (AMD EPYC, Intel Xeon).", "search for low forms with the learned potential PET-MAD and D3(BJ) (209 atoms): 3,174 s on 16 vCPUs (AMD EPYC).", "HSE06-D3(BJ) single point in our DFT code, with a search for lower electronic states (209 atoms): 736 s on 32 vCPUs (Intel Xeon).", "r²SCAN+rVV10 relaxation of a molecule in our DFT code, with the learned potential OrbMol-v2 choosing the steps, 2 runs (2 to 15 atoms): 12 to 27 s each on 16 vCPUs (AMD EPYC).", "r²SCAN+rVV10 single point of a molecule in our DFT code, with a search for lower electronic states (15 atoms): 29 s on 16 vCPUs (AMD EPYC).", "rev-vdW-DF2 single point of a molecule in our DFT code, with a search for lower electronic states (15 atoms): 20 s on 16 vCPUs (AMD EPYC).", "RPBE single point of a molecule in our DFT code, with a search for lower electronic states (15 atoms): 13 s on 16 vCPUs (AMD EPYC)."]}